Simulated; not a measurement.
{"material": "amorphous Ta₅₉Y₂₂Si₁₉ oxide", "nominal_atomic_percent": {"O": 68.6, "Si": 5.97, "Ta": 18.52, "Y": 6.91}, "how_its_cells_were_made": "The learned potential PET-MAD-S 1.6 cooled 6 melts of about 102 atoms (starting temperature 3900 to 4500 K) at 87 to 99 K/ps, with its pressure corrected to DFT's, to 45% of their starting temperature, and then to 300 K in a few ps. VASP, in r²SCAN+rVV10 without spin, then relaxed each glass's atoms and volume at 0 K. Springs kept the hot anions from pairing. So fast a quench leaves more disorder than a real glass has, and the composition may really crystallise or unmix.", "cells": 6, "density": {"method": "The volume that VASP's r²SCAN+rVV10 gave after the learned potential's quench.", "known_error": "It was 4% from the measured density (root mean square) in 45 oxide glasses and dense films.", "g_per_cm3": 6.1}, "thermal_conductivity": {"method": "Calculated by the harmonic theory of Allen and Feldman, in r²SCAN+rVV10 without spin, by our plane-wave PAW DFT code. That relaxed each cell's atoms again at its volume, to 0.003 eV/Å, and found its force constants by perturbation theory, at 500 eV and Γ. They were interpolated to 4×4×4 wavevectors, with the long-ranged forces of the Born charges. A mode's diffusivity sums its couplings to the others by the heat flux, and we gave that sum's delta function a Gaussian's standard deviation of 1.1 meV, which is four spacings of the lower half of the modes. The modes have Bose–Einstein statistics, and the structure is frozen at every temperature. Anharmonicity, the long free paths of sound waves, any electrons' heat and a film's interfaces are left out.", "known_error": "It usually reads low, and it failed its check on films. For about 55 bulk oxide glasses at room temperature, it gave a median 0.8 of the measured value, and 0.65 to 1.1 for eight in ten. About a quarter of those were measured as diffusivities, which we multiplied by our own heat capacities. For 19 oxide and nitride films the median was 0.8 too, but that range was 0.5 to 1.6, and it predicted the changes between one laboratory's films no better than assuming none. In–Zn and In–Ga–Zn oxides read 0.45 to 0.75, and no oxide of Hf or Zr could be checked. Other temperatures are nearly unchecked, and the cold values can be much lower still, as Si₃N₄'s was at 100 K.", "numerical_tests": "In tests on three to fourteen oxide cells each, other k-points, a higher cutoff or HSE06 moved the value at 300 K by under 2%. Twice the atoms moved Al₂O₃'s by 2%, and SiO₂'s by −1 ± 8%. VASP's force constants, with our own sum, agreed within 3% in two cells.", "cautions": ["Some of these results are doubtful; see the notes after them."], "at_300_k_w_per_m_k": 0.627, "its_standard_error_over_the_cells": 0.01, "by_cell_at_300_k_w_per_m_k": {"1": 0.579, "2": 0.613, "3": 0.659, "4": 0.673, "5": 0.633, "6": 0.604}, "thermal_diffusivity_at_300_k_mm2_per_s": 0.301, "by_temperature_w_per_m_k": {"100 K": 0.345, "150 K": 0.453, "200 K": 0.529, "250 K": 0.585, "300 K": 0.627, "400 K": 0.683, "500 K": 0.717, "600 K": 0.739}, "notes_on_the_results": {"cautions": ["In cells 1, 2, 3 and 4, some interpolated modes away from Γ are imaginary, and are left out."]}}, "minimum_thermal_conductivity": {"method": "Cahill and Pohl's formula, for comparison, with the speeds of sound from Voigt's averages of VASP's r²SCAN+rVV10 elastic constants. For those a learned potential proposed how the ions follow a strain.", "known_error": "For about 75 oxides and nitrides, the value at 300 K was a median 1.0 times the measured one, and 0.7 to 1.6 for eight in ten. Such cells' Young's moduli average about a fifth under the measured ones, so the speeds are probably a tenth low.", "longitudinal_and_transverse_speeds_km_per_s": [4.05, 2.23], "at_300_k_w_per_m_k": 0.75, "at_high_temperature_w_per_m_k": 0.8}, "thermodynamics": {"method": "Our harmonic sums over the same r²SCAN+rVV10 modes of our DFT code, at constant volume.", "known_error": "They weren't checked against measurements. They leave out anharmonicity, expansion, the glass transition and the configurational entropy.", "heat_capacity_j_per_g_k": {"100 K": 0.149, "150 K": 0.218, "200 K": 0.27, "250 K": 0.311, "300 K": 0.342, "400 K": 0.385, "500 K": 0.411, "600 K": 0.428}, "vibrational_entropy_at_300_k_j_per_k_and_mole_of_atoms": 19.9, "zero_point_energy_mev_per_atom": 75.5}, "vibrations": {"method": "Our sums over the same harmonic r²SCAN+rVV10 modes and Allen–Feldman diffusivities of our DFT code, with the cells pooled. A participation ratio is 1 where all atoms share a mode's energy equally.", "known_error": "They weren't checked against measurements. In four cells of various glasses, VASP's wavenumbers agreed within about 5 cm⁻¹ (root mean square). So small a cell describes the lowest band poorly, and overstates a localised mode's participation ratio.", "columns": ["per cent of the modes", "their mean diffusivity in mm²/s", "per cent of the conductivity at 300 K", "their mean participation ratio at Γ", "per cent of the infrared intensity at Γ, by the Born charges of every cell"], "by_wavenumber_per_cm": {"0 to 100": [10.8, 0.537, 26.5, 0.25, 0.5], "100 to 200": [17.4, 0.334, 25.7, 0.33, 3.7], "200 to 300": [16.1, 0.275, 18.2, 0.39, 9.9], "300 to 400": [13.9, 0.25, 12.8, 0.33, 12.5], "400 to 500": [10.3, 0.175, 5.8, 0.23, 9.7], "500 to 600": [7.5, 0.148, 3.0, 0.15, 11.6], "600 to 700": [6.5, 0.198, 2.8, 0.16, 15.7], "700 to 800": [4.9, 0.288, 2.5, 0.16, 13.3], "800 to 900": [4.8, 0.225, 1.5, 0.14, 10.3], "900 to 1000": [4.5, 0.199, 0.9, 0.13, 6.3], "1000 to 1100": [2.9, 0.138, 0.3, 0.08, 5.6], "1100 to 1200": [0.4, 0.093, 0.0, 0.05, 0.8]}}, "dielectric_response": {"method": "Perturbation theory in r²SCAN+rVV10 by our DFT code, on a shifted 2×2×2 mesh, with the ions' part from the harmonic modes at Γ. One soft mode can dominate that part in a cell, so these are medians over every cell.", "known_error": "These weren't themselves checked against measurements. In 356 oxide cells both constants were a median 2% above those of a method in VASP, whose static constant erred by about 25% against measured oxides. That one was 1.6 to 1.8 times too high for five of nine films with much La or Zr, and only 0.4 to 0.6 of the four highest measured constants, those of Nb₂O₅, SrTa₂O₆, LaLuO₃ and a bismuth borate.", "electronic_dielectric_constant": 3.6, "static_dielectric_constant": 13.3, "mean_born_charges_e": {"O": -2.2, "Si": 3.73, "Ta": 5.45, "Y": 4.04}}, "run_times": ["r²SCAN+rVV10 relaxation, perturbation theory with a field and Allen–Feldman sums in our DFT code, 6 runs (102 atoms): 581 to 790 s each on 16 vCPUs (AMD EPYC)."]}